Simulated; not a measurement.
{"formula": "Ba2Cu2Cd2S5", "space_group": "C2/m", "property": "point defect", "of": {"defect": "Cd vacancy"}, "method": {"name": "HSE06 supercell at one k-point, with the atoms held where r²SCAN left them after a search in PBEsol, and corrected for its size", "program": "VASP 6.6.1, with our DFT code for the band gap and the permittivities, and pydefect 0.10.1 for the correction", "known_error": "This sort of defect wasn't checked systematically, but donors' levels deeper than 0.1 eV were 0.3 eV from measured ones on average, and anion vacancies' 0.5 eV; it binds localised holes less deeply than our study in r²SCAN, by up to 2 eV in the widest gaps."}, "notes": ["Charges from +2 to −2 were calculated, in a supercell of 55 atoms whose images lie 10.1 Å apart. There, at one mean-value k-point, away from Γ, VASP relaxed 29 defect structures with PBEsol, and then, with r²SCAN, the best at each charge that the defect held. A relaxation stops, often at its first step in the second functional, once it is predicted to gain under 4 meV more in the first or 8 meV in the second, and that gain is counted. One that runs out of steps may have up to 50 meV left. The size correction (after Kumagai and Oba) uses a static permittivity of 11.6 to 19.9 by axis.", "At a charge of 0 or above, the vacancy's holes can bond the anions around it in many ways. So further starting structures brought those anions together, or moved one towards the empty site. The most promising new structures, if any, were also relaxed in r²SCAN, and count where it finds them clearly lower. A still lower one isn't ruled out.", "Only the nearest neighbours are listed, so longer bonds may be left out.", "The remaining notes are on the crystal's structure and ground state.", "r²SCAN puts Cu's and Ag's filled d levels too high, so such a compound's gap is typically 0.6 to 1.1 eV too narrow, and can close."], "caution": "Some of these results are doubtful; see the notes after them.", "structure": {"cell": {"a": 14.717, "b": 4.102, "c": 9.204, "beta": 113.58}, "sites": [["Ba", "4i", 0.3298, 0, 0.8038], ["Cu", "4i", 0.3759, 0, 0.4533], ["Cd", "4i", 0.0503, 0, 0.7572], ["S", "2a", 0, 0, 0], ["S", "4i", 0.1285, 0, 0.4409], ["S", "4i", 0.3369, 0, 0.1852]], "relaxed_in": "r²SCAN", "starting_structure": "a calculated one from the Open Quantum Materials Database"}, "values": {"host_band_gap_eV": 2.19, "stable_charges": [0, -1, -2], "transition_levels": [{"charges": "0/-1", "above_valence_band_eV": 0.4, "below_conduction_band_eV": 1.79}, {"charges": "-1/-2", "above_valence_band_eV": 0.44, "below_conduction_band_eV": 1.75}]}, "ground_state": {"method": "r²SCAN", "program": "our DFT code", "energy_above_hull_meV_per_atom": 9, "magnetic_order": "none"}, "notes_on_the_results": {"notes": ["VASP then ran HSE06 on four of the defect's structures and on the perfect cell, with the atoms held. Those are the states that were stable in r²SCAN or might become so, and the hybrid hasn't tested any other charge. The valence-band top is the perfect cell's highest level, moved by r²SCAN's step from its k-point to the true top, and the gap of 2.2 eV is HSE06's by our DFT code.", "As the Fermi level rises through the gap, the defect's charge goes from 0 to −1, then −2. (0/−1) lies 0.40 eV above the valence-band top and 1.79 eV below the conduction-band bottom. (−1/−2) lies 0.44 eV above the valence-band top and 1.75 eV below the conduction-band bottom. No positive state was found to be stable in the gap.", "Counting from the valence-band top, the study from r²SCAN's energies, in the same gap, has (0/−1) unsettled at 0.06 eV; (−1/−2) at 0.58 eV. That study's energy at a charge of −1 isn't plain r²SCAN's, whose self-interaction tends to spread a carrier. The trapped hole's energy is taken from its orbital, as calculated in the same structure without that carrier.", "At a charge of −2, its 4 nearest S (at first 2.53 to 2.62 Å away) move by up to 0.2 Å outwards. At a charge of −1, with one unpaired electron and 69% of the atoms' spin on two Cu and one S, its 4 nearest S (at first 2.53 to 2.62 Å away) move about 0.05 Å outwards. At a charge of 0, one S atom nearby moves 1.0 Å towards the site, and then has 1 S at 2.17 Å, while one other S atom moves 0.8 Å towards the site.", "With self-interaction taken out, the study in r²SCAN traps a hole 0.58 eV from the valence-band top, at a charge of −1. Methods can differ by half an eV or more on such a carrier, even on one structure.", "The charge −1 is stable by only 0.02 eV, which is within this method's error, so it may not be stable at all."]}, "run_times": {"this_property": ["Our DFT code, r²SCAN single point (11 atoms, 36 k-points): 12 s on 4 vCPUs (Intel Xeon).", "Our DFT code, HSE06 single point with band energies (11 atoms, 60 k-points, bands at 5 k-points): 3.1 min on 16 vCPUs (Intel Xeon).", "Our DFT code, r²SCAN single point with band energies (11 atoms, 108 k-points, bands at 4 k-points): 21 s on 4 vCPUs (Intel Xeon).", "Our DFT code, r²SCAN DFPT Γ-point phonons, permittivity and Born charges with their ground state (11 atoms, 108 k-points, further k-points of its own for the field's response): 80 s on 16 vCPUs (AMD EPYC).", "pydefect, finite-size charge corrections, 36 runs: 2 to 5 s each on 4 vCPUs, summing to 89 s.", "Its runs, timed or not, include those on the perfect crystal, and the semilocal search for the defect's structures."]}}